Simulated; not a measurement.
{"formula": "CaF2", "space_group": "Fm-3m", "property": "a dopant's or impurity's charge states, levels and formation energy", "of": {"defect": "P on F's site"}, "series": ["Guests on F's site in CaF2 (Fm-3m)", "P on F's site in different crystals"], "results": {"r²SCAN": {"method": {"name": "r²SCAN supercell at one k-point, searched from several starting structures in PBEsol, corrected for its size, and set against HSE06's band edges, with the energies of the states that are stable or nearly so from a larger supercell of 117 atoms", "program": "VASP 6.6.1 for the supercells and the alignment of the band edges, and our DFT code for the host's permittivities, gap in HSE06 and competing phases, with our own scripts for the search, the relaxations and the size correction", "known_error": "As it's run here, against 16 measured levels of s and p elements on a site (12 in Si or Ge), this method was 0.09 eV off on average, or 7% of the gap (34% at worst), where guessing mid-gap is 31% off. That passed our mark. It gave no value for 2 more. The tests of the method as it's run here weren't blind: the calculation, and our rules for which values count, were refined after results on those cases had been seen, though nothing was fitted to them. Formation energies were checked only for 8 interstitial 3d metals in Si, and were 0.43 eV (16%) from measured ones on average, and mostly too low.", "formation_energies": "They are VASP's, all lowered by 0.17 eV, which is our DFT code's difference from it on single points at a charge of +1, each with its own elements. That is because VASP's PAW files here are lighter. At a charge of +6 the shifted energy still lies about 0.67 eV above our DFT code's."}, "values": {"host_band_gap_in_HSE06_eV": 9.44, "stable_charges": [6, 4, 2, 1, 0, -1, -2], "transition_levels": [{"charges": "+6/+4", "above_valence_band_eV": 1.53, "below_conduction_band_eV": 7.91}, {"charges": "+4/+2", "above_valence_band_eV": 3.54, "below_conduction_band_eV": 5.9}, {"charges": "+2/+1", "above_valence_band_eV": 4.67, "below_conduction_band_eV": 4.78}, {"charges": "+1/0", "above_valence_band_eV": 5.38, "below_conduction_band_eV": 4.07}, {"charges": "0/-1", "above_valence_band_eV": 5.83, "below_conduction_band_eV": 3.62}, {"charges": "-1/-2", "above_valence_band_eV": 7.18, "below_conduction_band_eV": 2.26}], "formation_energy_with_fermi_level_at_valence_band_top_eV": {"+6": -14.34, "+5": -11.94, "+4": -11.28, "+3": -7.35, "+2": -4.19, "+1": 0.47, "0": 5.85, "-1": 11.68, "-2": 18.86}, "formation_energy_with_fermi_level_in_mid_gap_eV": 5.2, "growth_for_these_energies": {"favours_the_defect": "most", "chemical_potentials_from_elements_at_0_K_eV": {"P": -0.14, "F": -5.08}, "in_equilibrium_with": ["solid CaP₃ from the Materials Project", "solid Ca₅P₈ from the Materials Project"]}, "unpaired_electrons": {"+6": 0, "+4": 0, "+2": 0, "+1": 1, "0": 0, "-1": 1, "-2": 0}, "capture_of_a_carrier": {"charge_before": 2, "captures": "electron", "zero_phonon_line_eV": 4.78, "relaxation_energy_eV": 2.96, "mean_phonon_energy_meV": 45, "huang_rhys_factor": 66.5, "classical_barrier_to_nonradiative_capture_eV": 0.28, "emission_peak_if_radiative_eV": 1.82, "emission_width_at_300_K_eV": 1.02}}, "bader_charges": {"method": "Bader's partition of r²SCAN's density in our DFT code, on VASP's structures and spins, in units of e. They are usually much smaller than formal charges.", "by_the_cell's_charge": {"+6": {"guest": 4.03, "atom_that_it_replaces": -0.85, "nearest_neighbours": [{"element": "F", "count": 6, "mean_charge": -0.82, "in_the_perfect_crystal": -0.85}]}, "+4": {"guest": 2.33, "atom_that_it_replaces": -0.85, "nearest_neighbours": [{"element": "F", "count": 3, "mean_charge": -0.83, "in_the_perfect_crystal": -0.85}]}, "+2": {"guest": 0.77, "atom_that_it_replaces": -0.85, "nearest_neighbours": [{"element": "F", "count": 3, "mean_charge": -0.8, "in_the_perfect_crystal": -0.85}]}, "+1": {"guest": 0.08, "atom_that_it_replaces": -0.85, "nearest_neighbours": [{"element": "F", "count": 1, "mean_charge": -0.82, "in_the_perfect_crystal": -0.85}]}, "0": {"guest": -0.58, "atom_that_it_replaces": -0.85, "nearest_neighbours": [{"element": "F", "count": 1, "mean_charge": -0.8, "in_the_perfect_crystal": -0.85}]}, "−1": {"guest": -1.23, "atom_that_it_replaces": -0.85, "nearest_neighbours": [{"element": "Ca", "count": 4, "mean_charge": 1.6, "in_the_perfect_crystal": 1.69}, {"element": "F", "count": 6, "mean_charge": -0.85, "in_the_perfect_crystal": -0.85}]}, "−2": {"guest": -1.94, "atom_that_it_replaces": -0.85, "nearest_neighbours": [{"element": "Ca", "count": 4, "mean_charge": 1.57, "in_the_perfect_crystal": 1.69}]}}}, "second_code": {"method": "Our DFT code repeated the stable states in r²SCAN as single points on VASP's structures and spins, with its own PAW files and its own energies of the elements. It then searched each for a lower electronic state, with the spin free and the atoms held. The structures, the band edges, any change in a larger supercell and any hydrogen-like estimate are taken from the first calculation, so those aren't checked.", "levels_above_valence_band": {"(+6/+4)": {"VASP_eV": 1.53, "dft_eV": 1.71, "difference_as_percent_of_the_gap": 1.9}, "(+4/+2)": {"VASP_eV": 3.54, "dft_eV": 3.65, "difference_as_percent_of_the_gap": 1.2}, "(+2/+1)": {"VASP_eV": 4.67, "dft_eV": 4.75, "difference_as_percent_of_the_gap": 0.9}, "(+1/0)": {"VASP_eV": 5.38, "dft_eV": 5.35, "difference_as_percent_of_the_gap": -0.3}, "(0/−1)": {"VASP_eV": 5.83, "dft_eV": 5.82, "difference_as_percent_of_the_gap": 0.0}, "(−1/−2)": {"VASP_eV": 7.18, "dft_eV": 7.09, "difference_as_percent_of_the_gap": -1.0}}, "formation_energy_from_the_elements_in_mid_gap": {"VASP_eV": 10.3, "dft_eV": 10.14, "difference_as_percent": -1.6}, "search_by_charge": {"+6": "It found no state more than 0.05 eV lower.", "+4": "It found no state more than 0.05 eV lower.", "+2": "It found no state more than 0.05 eV lower.", "+1": "It found no state more than 0.05 eV lower.", "0": "It found no state more than 0.05 eV lower.", "−1": "It found no state more than 0.05 eV lower.", "−2": "It found no state more than 0.05 eV lower."}}, "g0w0": {"method": "Our DFT code ran G₀W₀ from r²SCAN, without spin–orbit coupling, on the host's own cell, with a k-mesh of 4×4×4, and on the defect's closed shells, with the supercell's 60 sites and one k-point. A closed shell's quasiparticle gives the level with the atoms held, and our own code corrects that for the cell's size, taking its charge as a point. VASP's energy of the relaxation that follows is added where an electron leaves, and subtracted where one arrives. A level that takes several electrons at once is the mean of its steps. These levels weren't converged in the cell's size or checked against measurements, and a d or f level can depend strongly on the functional from which G₀W₀ starts.", "host's_gap_eV": 11.57, "levels": {"(+6/+4)": {"r²SCAN's_level_as_percent_of_HSE06's_gap": 16, "G₀W₀'s_level_above_its_valence_band_eV": 2.54, "as_percent_of_its_gap": 22, "steps": [{"from_charge": 6, "to_charge": 5, "G₀W₀'s_level_with_the_atoms_held_eV": 7.82, "r²SCAN's_relaxation_energy_eV": 3.58, "change_in_a_larger_supercell_eV": -0.17}, {"from_charge": 4, "to_charge": 5, "G₀W₀'s_level_with_the_atoms_held_eV": -0.82, "r²SCAN's_relaxation_energy_eV": 2.01, "change_in_a_larger_supercell_eV": -0.17}]}, "(+4/+2)": {"r²SCAN's_level_as_percent_of_HSE06's_gap": 38, "G₀W₀'s_level_above_its_valence_band_eV": 4.79, "as_percent_of_its_gap": 41, "steps": [{"from_charge": 4, "to_charge": 3, "G₀W₀'s_level_with_the_atoms_held_eV": 8.53, "r²SCAN's_relaxation_energy_eV": 3.35, "change_in_a_larger_supercell_eV": 0.21}, {"from_charge": 2, "to_charge": 3, "G₀W₀'s_level_with_the_atoms_held_eV": 3.21, "r²SCAN's_relaxation_energy_eV": 1.12, "further_fall_to_the_orientation_as_found_eV": 0.1, "note": "That relaxation is to the final state as relaxed again from its copy nearest the initial structure. The further fall is probably an artefact of this supercell and its k-point. It enters the level as a relaxation does, since the larger supercell's change counts from the orientation as found.", "change_in_a_larger_supercell_eV": -0.24}]}, "(+2/+1)": {"r²SCAN's_level_as_percent_of_HSE06's_gap": 49, "G₀W₀'s_level_above_its_valence_band_eV": 6.24, "as_percent_of_its_gap": 54, "steps": [{"from_charge": 2, "to_charge": 1, "G₀W₀'s_level_with_the_atoms_held_eV": 9.32, "r²SCAN's_relaxation_energy_eV": 2.96, "change_in_a_larger_supercell_eV": -0.12}]}, "(+1/0)": {"r²SCAN's_level_as_percent_of_HSE06's_gap": 57, "G₀W₀'s_level_above_its_valence_band_eV": 6.8, "as_percent_of_its_gap": 59, "steps": [{"from_charge": 0, "to_charge": 1, "G₀W₀'s_level_with_the_atoms_held_eV": 5.34, "r²SCAN's_relaxation_energy_eV": 1.52, "change_in_a_larger_supercell_eV": -0.07}]}, "(0/−1)": {"r²SCAN's_level_as_percent_of_HSE06's_gap": 62, "G₀W₀'s_level_above_its_valence_band_eV": 7.36, "as_percent_of_its_gap": 64, "steps": [{"from_charge": 0, "to_charge": -1, "G₀W₀'s_level_with_the_atoms_held_eV": 10.13, "r²SCAN's_relaxation_energy_eV": 2.85, "change_in_a_larger_supercell_eV": 0.08}]}, "(−1/−2)": {"r²SCAN's_level_as_percent_of_HSE06's_gap": 76, "G₀W₀'s_level_above_its_valence_band_eV": 8.79, "as_percent_of_its_gap": 76, "steps": [{"from_charge": -2, "to_charge": -1, "G₀W₀'s_level_with_the_atoms_held_eV": 7.23, "r²SCAN's_relaxation_energy_eV": 1.45, "change_in_a_larger_supercell_eV": 0.11}]}}}}, "HSE06": {"method": {"name": "HSE06 supercell at one k-point, with the atoms relaxed from where r²SCAN left them after a search in PBEsol, and corrected for its size, with r²SCAN's changes of energy in a larger supercell of 117 atoms", "program": "Our DFT code, after the semilocal runs in VASP 6.6.1, with our own scripts for the search, the relaxations and the size correction", "known_error": "As it's run here, against 18 measured levels of s and p elements on a site (13 in Si or Ge), this method was 0.08 eV off on average, or 9% of the gap (36% at worst), and mostly too high, where guessing mid-gap is 32% off. That passed our mark. The tests of the method as it's run here weren't blind: the calculation, and our rules for which values count, were refined after results on those cases had been seen, though nothing was fitted to them."}, "values": {"host_band_gap_eV": 9.44, "stable_charges": [6, 4, 2, 1, 0, -1, -2], "transition_levels": [{"charges": "+6/+4", "above_valence_band_eV": 1.9, "below_conduction_band_eV": 7.54}, {"charges": "+4/+2", "above_valence_band_eV": 3.79, "below_conduction_band_eV": 5.66}, {"charges": "+2/+1", "above_valence_band_eV": 4.95, "below_conduction_band_eV": 4.49}, {"charges": "+1/0", "above_valence_band_eV": 5.3, "below_conduction_band_eV": 4.14}, {"charges": "0/-1", "above_valence_band_eV": 6.03, "below_conduction_band_eV": 3.41}, {"charges": "-1/-2", "above_valence_band_eV": 7.22, "below_conduction_band_eV": 2.22}], "capture_of_a_carrier": {"charge_before": 1, "captures": "hole", "zero_phonon_line_eV": 4.95, "relaxation_energy_eV": 2.81, "mean_phonon_energy_meV": 34, "huang_rhys_factor": 83.2, "classical_barrier_to_nonradiative_capture_eV": 0.41, "emission_peak_if_radiative_eV": 2.14, "emission_width_at_300_K_eV": 0.96}}}, "DD-RSH-CAM": {"method": {"name": "DD-RSH-CAM supercell at one k-point, with the atoms relaxed from where r²SCAN left them after a search in PBEsol, and corrected for its size, with r²SCAN's changes of energy in a larger supercell of 117 atoms", "program": "Our DFT code, after the semilocal runs in VASP 6.6.1, with our own scripts for the search, the relaxations and the size correction", "known_error": "As it's run here, against 16 measured levels of s and p elements on a site (13 in Si or Ge), this method was 0.10 eV off on average, or 10% of the gap (42% at worst), and mostly too high, where guessing mid-gap is 31% off. That passed our mark. It gave no value for 2 more. The tests of the method as it's run here weren't blind: the calculation, and our rules for which values count, were refined after results on those cases had been seen, though nothing was fitted to them."}, "values": {"host_band_gap_eV": 13.34, "stable_charges": [6, 4, 2, 1, 0, -1, -2], "transition_levels": [{"charges": "+6/+4", "above_valence_band_eV": 5.16, "below_conduction_band_eV": 8.18}, {"charges": "+4/+2", "above_valence_band_eV": 6.64, "below_conduction_band_eV": 6.7}, {"charges": "+2/+1", "above_valence_band_eV": 7.77, "below_conduction_band_eV": 5.57}, {"charges": "+1/0", "above_valence_band_eV": 8.15, "below_conduction_band_eV": 5.2}, {"charges": "0/-1", "above_valence_band_eV": 8.7, "below_conduction_band_eV": 4.65}, {"charges": "-1/-2", "above_valence_band_eV": 9.97, "below_conduction_band_eV": 3.38}], "capture_of_a_carrier": {"charge_before": 1, "captures": "hole", "zero_phonon_line_eV": 7.77, "relaxation_energy_eV": 3.26, "mean_phonon_energy_meV": 34, "huang_rhys_factor": 95.7, "classical_barrier_to_nonradiative_capture_eV": 1.57, "emission_peak_if_radiative_eV": 4.52, "emission_width_at_300_K_eV": 1.03}}}}, "agreement": "The functionals r²SCAN, HSE06 and DD-RSH-CAM agree that this defect can turn positive (a donor level) or negative (an acceptor level), and that it is stable at a charge of +6, +4, +2, +1, 0, −1 and −2. A level counts here however deep it is, and needn't dope the crystal. Of the levels that can be compared, (+6/+4) differs most: r²SCAN, HSE06 and DD-RSH-CAM put it 16%, 20% and 39% of the way up their gaps, and differ by 23% of the gap. These results aren't independent: the hybrids start from r²SCAN's structures and spins, or from each other's, and try no other charge, and r²SCAN takes HSE06's band edges.", "formation_energy_from_the_elements_in_mid_gap": {"about": "The guest comes from its element at 0 K, and any atom that it replaces returns to its own, so no compound limits their chemical potentials. The Fermi level is in the middle of HSE06's gap, and each method has its own lowest charge there. The elements have r²SCAN's structures and magnetic orders in each method, but for weak moments and moves worth under 0.05 eV, and any change that r²SCAN found in a larger supercell is added in each. Unless it's noted otherwise, the r²SCAN and rev-vdW-DF2 values are VASP's, shifted by our DFT code's difference from it on single points in r²SCAN. The HSE06 value comes from the same code and supercells as its levels, with no dispersion forces. The rev-vdW-DF2 value comes from single points in VASP on r²SCAN's structures and spins, at each charge within 0.5 eV of the lowest in r²SCAN. HSE06's and rev-vdW-DF2's formation energies haven't been checked against measurements. The charge in mid-gap is +1 in r²SCAN, +2 in HSE06, +2 in rev-vdW-DF2.", "r²SCAN": {"program": "VASP, shifted towards our DFT code", "charge": 1, "energy_eV": 10.14}, "HSE06": {"program": "our DFT code", "charge": 2, "energy_eV": 9.8, "by_charge_with_fermi_level_at_valence_band_top_eV": {"+6": -11.03, "+4": -7.22, "+2": 0.35, "+1": 5.3, "0": 10.61, "−1": 16.64, "−2": 23.86}}, "rev-vdW-DF2": {"program": "VASP, shifted towards our DFT code", "charge": 2, "energy_eV": 9.79}, "agreement": {"on_the_sign": "they agree", "spread_eV": 0.35, "spread_as_percent_of_the_mean_size": 4}}, "explaining_quantities": {"about": "These are for the first supercell, and the charges that came out stable, except those whose energy is only an estimate. Each functional relaxes from the last one's structure, and stops once it's predicted to gain under 8 meV more (16 in r²SCAN, after its first step), so distances may be a few hundredths of an Å off its own minimum, or still the last one's. One k-point can split bonds that should be equal, by as much as 6% for a soft centre in a narrow gap, and so a splitting of that size doesn't show a real distortion. A guest's move off its site may be false too. Orbitals are Kohn–Sham ones at the supercell's one k-point, which misses the band edges, and count from that functional's own valence-band top with no correction for the cell's charge, so they aren't transition levels. The nearest atoms needn't all be bonded.", "host_band_edges_on_r²SCAN's_structure_with_the_mean_potentials_aligned": {"r²SCAN": {"valence_band_top_eV": 0.0, "conduction_band_bottom_eV": 8.04}, "HSE06": {"valence_band_top_eV": -1.04, "conduction_band_bottom_eV": 8.41}}, "host_static_permittivity_in_r²SCAN_principal_values": [7.2, 7.2, 7.2], "r²SCAN": {"moments_and_shares": "within VASP's atomic spheres", "nearest_atoms_of_the_replaced_atom_Å": {"Ca": [2.35, 2.35, 2.35, 2.35], "F": [2.72, 2.72, 2.72, 2.72, 2.72, 2.72]}, "by_charge": {"+6": {"nearest_atoms_Å": {"F": [1.61, 1.61, 1.62, 1.62, 1.62, 1.62], "Ca": [2.98, 2.98, 2.98, 2.99]}, "guest_off_its_site_Å": 0.01, "largest_move_of_a_host_atom_Å": 1.11, "the_cell's_moment_μB": 0, "highest_filled_orbital": {"eV": -0.23, "percent_on_the_guest": 0}, "lowest_empty_orbital": {"eV": 6.73, "percent_on_the_guest": 40}}, "+4": {"nearest_atoms_Å": {"F": [1.66, 1.67, 1.68, 2.25, 2.31, 2.33, 2.81], "Ca": [3.05, 3.05, 3.06]}, "guest_off_its_site_Å": 1.96, "largest_move_of_a_host_atom_Å": 1.05, "the_cell's_moment_μB": 0, "highest_filled_orbital": {"eV": 0.69, "percent_on_the_guest": 31}, "lowest_empty_orbital": {"eV": 6.53, "percent_on_the_guest": 50}}, "+2": {"nearest_atoms_Å": {"F": [1.75, 1.92, 2.01, 2.73, 2.99, 3.0, 3.03], "Ca": [2.63, 2.99, 3.01]}, "guest_off_its_site_Å": 2.85, "largest_move_of_a_host_atom_Å": 2.47, "the_cell's_moment_μB": 0, "highest_filled_orbital": {"eV": 3.46, "percent_on_the_guest": 62}, "lowest_empty_orbital": {"eV": 6.4, "percent_on_the_guest": 43}}, "+1": {"nearest_atoms_Å": {"F": [1.78, 2.52, 2.56, 2.67, 2.68, 3.07], "Ca": [2.65, 2.66, 2.93, 3.01]}, "guest_off_its_site_Å": 2.46, "largest_move_of_a_host_atom_Å": 2.69, "the_cell's_moment_μB": 1, "moment_on_the_guest_μB": 0.4, "highest_filled_orbital": {"eV": 3.73, "percent_on_the_guest": 66}, "lowest_empty_orbital": {"eV": 5.45, "percent_on_the_guest": 57}}, "0": {"nearest_atoms_Å": {"F": [1.92, 2.84, 2.94, 2.97, 2.98, 3.0], "Ca": [2.53, 2.55, 2.7, 2.7]}, "guest_off_its_site_Å": 0.35, "largest_move_of_a_host_atom_Å": 0.44, "the_cell's_moment_μB": 0, "highest_filled_orbital": {"eV": 4.43, "percent_on_the_guest": 65}, "lowest_empty_orbital": {"eV": 6.2, "percent_on_the_guest": 50}}, "-1": {"nearest_atoms_Å": {"Ca": [2.54, 2.54, 2.54, 2.56], "F": [2.81, 2.82, 2.98, 2.98, 2.99, 2.99]}, "guest_off_its_site_Å": 0.01, "largest_move_of_a_host_atom_Å": 0.27, "the_cell's_moment_μB": 1, "moment_on_the_guest_μB": 0.37, "highest_filled_orbital": {"eV": 4.82, "percent_on_the_guest": 63}, "lowest_empty_orbital": {"eV": 5.9, "percent_on_the_guest": 59}}, "-2": {"nearest_atoms_Å": {"Ca": [2.52, 2.57, 2.58, 2.83], "F": [3.16, 3.26, 3.33, 3.34, 3.35, 3.4]}, "guest_off_its_site_Å": 0.7, "largest_move_of_a_host_atom_Å": 1.54, "the_cell's_moment_μB": 0, "highest_filled_orbital": {"eV": 4.95, "percent_on_the_guest": 65}, "lowest_empty_orbital": {"eV": 8.54, "percent_on_the_guest": 4}}}}, "HSE06": {"moments_and_shares": "Hirshfeld's and Voronoi's, in our DFT code", "nearest_atoms_of_the_replaced_atom_Å": {"Ca": [2.35, 2.35, 2.35, 2.35], "F": [2.72, 2.72, 2.72, 2.72, 2.72, 2.72]}, "by_charge": {"+6": {"nearest_atoms_Å": {"F": [1.6, 1.6, 1.61, 1.61, 1.61, 1.61], "Ca": [2.98, 2.98, 2.98, 2.98]}, "guest_off_its_site_Å": 0.0, "largest_move_of_a_host_atom_Å": 1.12, "the_cell's_moment_μB": 0, "highest_filled_orbital": {"eV": -0.2, "percent_on_the_guest": 0}, "lowest_empty_orbital": {"eV": 8.57, "percent_on_the_guest": 16}}, "+4": {"nearest_atoms_Å": {"F": [1.65, 1.66, 1.66, 2.25, 2.31, 2.32, 2.82], "Ca": [3.05, 3.06, 3.06]}, "guest_off_its_site_Å": 1.94, "largest_move_of_a_host_atom_Å": 1.06, "the_cell's_moment_μB": 0, "highest_filled_orbital": {"eV": 1.19, "percent_on_the_guest": 37}, "lowest_empty_orbital": {"eV": 8.3, "percent_on_the_guest": 43}}, "+2": {"nearest_atoms_Å": {"F": [1.73, 1.89, 2.0, 2.78, 3.02, 3.05], "Ca": [2.61, 3.01, 3.03, 3.06]}, "guest_off_its_site_Å": 2.88, "largest_move_of_a_host_atom_Å": 2.48, "the_cell's_moment_μB": 0, "highest_filled_orbital": {"eV": 4.08, "percent_on_the_guest": 63}, "lowest_empty_orbital": {"eV": 8.08, "percent_on_the_guest": 43}}, "+1": {"nearest_atoms_Å": {"F": [1.76, 2.53, 2.59, 2.67, 2.68, 3.09], "Ca": [2.66, 2.66, 2.97, 3.0]}, "guest_off_its_site_Å": 2.47, "largest_move_of_a_host_atom_Å": 2.69, "the_cell's_moment_μB": 1, "moment_on_the_guest_μB": 0.62, "highest_filled_orbital": {"eV": 4.36, "percent_on_the_guest": 66}, "lowest_empty_orbital": {"eV": 6.77, "percent_on_the_guest": 58}}, "0": {"nearest_atoms_Å": {"F": [1.89, 2.89, 2.95, 2.98, 2.99, 3.01], "Ca": [2.55, 2.56, 2.71, 2.71]}, "guest_off_its_site_Å": 0.4, "largest_move_of_a_host_atom_Å": 0.44, "the_cell's_moment_μB": 0, "highest_filled_orbital": {"eV": 5.1, "percent_on_the_guest": 66}, "lowest_empty_orbital": {"eV": 7.96, "percent_on_the_guest": 49}}, "-1": {"nearest_atoms_Å": {"Ca": [2.55, 2.55, 2.55, 2.56], "F": [2.82, 2.83, 3.0, 3.0, 3.0, 3.01]}, "guest_off_its_site_Å": 0.0, "largest_move_of_a_host_atom_Å": 0.29, "the_cell's_moment_μB": 1, "moment_on_the_guest_μB": 0.65, "highest_filled_orbital": {"eV": 5.45, "percent_on_the_guest": 66}, "lowest_empty_orbital": {"eV": 7.28, "percent_on_the_guest": 60}}, "-2": {"nearest_atoms_Å": {"Ca": [2.52, 2.58, 2.59, 2.83], "F": [3.17, 3.28, 3.34, 3.34, 3.35, 3.37]}, "guest_off_its_site_Å": 0.71, "largest_move_of_a_host_atom_Å": 1.5, "the_cell's_moment_μB": 0, "highest_filled_orbital": {"eV": 5.66, "percent_on_the_guest": 66}, "lowest_empty_orbital": {"eV": 10.01, "percent_on_the_guest": 3}}}}, "DD-RSH-CAM": {"moments_and_shares": "Hirshfeld's and Voronoi's, in our DFT code", "nearest_atoms_of_the_replaced_atom_Å": {"Ca": [2.35, 2.35, 2.35, 2.35], "F": [2.72, 2.72, 2.72, 2.72, 2.72, 2.72]}, "by_charge": {"+6": {"nearest_atoms_Å": {"F": [1.57, 1.57, 1.58, 1.58, 1.58, 1.58], "Ca": [2.97, 2.97, 2.97, 2.97]}, "guest_off_its_site_Å": 0.0, "largest_move_of_a_host_atom_Å": 1.15, "the_cell's_moment_μB": 0, "highest_filled_orbital": {"eV": -0.26, "percent_on_the_guest": 0}, "lowest_empty_orbital": {"eV": 12.9, "percent_on_the_guest": 3}}, "+4": {"nearest_atoms_Å": {"F": [1.59, 1.6, 1.6, 2.26, 2.33, 2.34, 2.85], "Ca": [3.06, 3.06, 3.06]}, "guest_off_its_site_Å": 1.94, "largest_move_of_a_host_atom_Å": 1.07, "the_cell's_moment_μB": 0, "highest_filled_orbital": {"eV": 2.11, "percent_on_the_guest": 45}, "lowest_empty_orbital": {"eV": 12.76, "percent_on_the_guest": 38}}, "+2": {"nearest_atoms_Å": {"F": [1.68, 1.84, 1.99, 2.82, 3.04, 3.07], "Ca": [2.63, 3.02, 3.04, 3.07]}, "guest_off_its_site_Å": 2.9, "largest_move_of_a_host_atom_Å": 2.51, "the_cell's_moment_μB": 0, "highest_filled_orbital": {"eV": 5.52, "percent_on_the_guest": 65}, "lowest_empty_orbital": {"eV": 12.44, "percent_on_the_guest": 39}}, "+1": {"nearest_atoms_Å": {"F": [1.71, 2.58, 2.63, 2.67, 2.68, 3.14], "Ca": [2.66, 2.67, 3.01, 3.01]}, "guest_off_its_site_Å": 2.5, "largest_move_of_a_host_atom_Å": 2.7, "the_cell's_moment_μB": 1, "moment_on_the_guest_μB": 0.64, "highest_filled_orbital": {"eV": 5.79, "percent_on_the_guest": 69}, "lowest_empty_orbital": {"eV": 10.9, "percent_on_the_guest": 59}}, "0": {"nearest_atoms_Å": {"F": [1.84, 2.95, 2.98, 3.01, 3.03, 3.05], "Ca": [2.56, 2.57, 2.74, 2.74]}, "guest_off_its_site_Å": 0.44, "largest_move_of_a_host_atom_Å": 0.46, "the_cell's_moment_μB": 0, "highest_filled_orbital": {"eV": 6.59, "percent_on_the_guest": 68}, "lowest_empty_orbital": {"eV": 12.25, "percent_on_the_guest": 47}}, "-1": {"nearest_atoms_Å": {"Ca": [2.57, 2.58, 2.58, 2.59], "F": [2.85, 2.85, 3.04, 3.04, 3.05, 3.05]}, "guest_off_its_site_Å": 0.01, "largest_move_of_a_host_atom_Å": 0.33, "the_cell's_moment_μB": 1, "moment_on_the_guest_μB": 0.67, "highest_filled_orbital": {"eV": 6.91, "percent_on_the_guest": 68}, "lowest_empty_orbital": {"eV": 11.39, "percent_on_the_guest": 59}}, "-2": {"nearest_atoms_Å": {"Ca": [2.54, 2.59, 2.62, 2.85], "F": [3.25, 3.31, 3.34, 3.35, 3.36, 3.38]}, "guest_off_its_site_Å": 0.69, "largest_move_of_a_host_atom_Å": 1.46, "the_cell's_moment_μB": 0, "highest_filled_orbital": {"eV": 7.22, "percent_on_the_guest": 67}, "lowest_empty_orbital": {"eV": 13.94, "percent_on_the_guest": 3}}}}}, "structure": {"host": {"relaxed_in": "r²SCAN", "relaxed_by": "our DFT code", "cell": {"a": 5.438}, "sites": [["Ca", "4a", 0, 0, 0], ["F", "8c", 0.25, 0.25, 0.25]], "starting_structure": "a measured one from the Crystallography Open Database"}, "defect_in_r²SCAN": {"supercell_vectors_Å": [[-2.719, 5.438, 8.157], [8.157, 5.438, 2.719], [-8.157, 5.438, -2.719]], "the_16_nearest_atoms_from_the_guest_by_charge_Å": {"+6": [["F", 0.0, -1.61, 0.0], ["F", 0.0, 1.61, 0.0], ["F", -0.02, 0.0, 1.62], ["F", 0.02, 0.0, -1.62], ["F", -1.62, 0.01, -0.02], ["F", 1.62, 0.0, 0.02], ["Ca", -1.7, -1.74, -1.72], ["Ca", -1.71, 1.74, 1.72], ["Ca", 1.73, 1.73, -1.7], ["Ca", 1.71, -1.74, 1.72], ["F", 0.01, -2.74, -2.56], ["F", 2.58, 2.73, 0.01], ["F", -2.57, 2.74, 0.02], ["F", 0.02, -2.74, 2.57], ["F", -2.7, 0.02, 2.62], ["F", -2.61, -0.03, -2.71]], "+4": [["F", -1.11, 0.54, -1.11], ["F", 0.55, -1.12, -1.11], ["F", -1.12, -1.13, 0.54], ["F", 1.32, 1.38, -1.2], ["F", 1.38, -1.24, 1.37], ["F", -1.24, 1.43, 1.36], ["F", 1.61, 1.66, 1.6], ["Ca", 0.29, 0.35, 3.02], ["Ca", 0.32, 0.33, -3.02], ["Ca", -3.02, 0.37, 0.29], ["Ca", 3.03, 0.37, 0.33], ["Ca", 0.34, -3.06, 0.27], ["Ca", 0.32, 3.13, 0.27], ["F", -3.68, -1.12, -1.2], ["F", -1.12, -1.14, -3.77], ["F", -1.12, -3.89, -1.18]], "+2": [["F", 0.76, 1.1, 1.12], ["F", 0.37, -1.27, 1.39], ["F", 0.42, 1.52, -1.25], ["Ca", 2.63, 0.15, 0.03], ["F", -1.96, -1.33, -1.37], ["F", -2.25, -1.34, 1.44], ["Ca", -0.95, 0.19, -2.83], ["F", -2.22, 1.49, -1.37], ["Ca", -0.99, -2.84, 0.15], ["F", -2.14, 1.55, 1.49], ["Ca", -1.0, 0.05, 2.87], ["Ca", -0.97, 2.96, 0.04], ["Ca", -3.45, 0.13, 0.05], ["F", 3.26, -1.33, -1.42], ["F", 3.26, -1.32, 1.48], ["F", 3.36, 1.58, -1.41]], "+1": [["F", 0.69, -0.74, 1.46], ["F", -1.95, -0.82, -1.37], ["F", 0.82, 2.01, -1.36], ["Ca", 2.49, 0.88, 0.11], ["Ca", -0.85, -2.51, 0.13], ["F", -2.01, -0.94, 1.49], ["F", 0.93, 2.01, 1.51], ["Ca", -0.7, 0.72, -2.76], ["Ca", -0.68, 0.67, 2.85], ["F", -1.98, 1.96, -1.3], ["F", -2.01, 1.99, 1.52], ["Ca", -3.27, 0.59, 0.1], ["Ca", -0.58, 3.28, 0.12], ["F", 3.39, -0.69, -1.26], ["F", 0.71, -3.41, -1.25], ["F", 3.4, -0.72, 1.47]], "0": [["F", -1.92, 0.0, -0.02], ["Ca", -1.01, 1.66, 1.63], ["Ca", -1.05, -1.66, -1.62], ["Ca", 1.69, 1.5, -1.47], ["Ca", 1.72, -1.5, 1.44], ["F", 2.84, 0.0, 0.0], ["F", 0.37, -2.92, -0.05], ["F", 0.36, 2.95, 0.07], ["F", 0.38, 0.02, -2.95], ["F", 0.29, 0.15, 2.98], ["F", -2.41, 0.06, 2.66], ["F", -2.36, -0.09, -2.71], ["F", -2.38, 2.72, 0.06], ["F", -2.42, -2.72, -0.08], ["F", 0.33, -2.72, 2.74], ["F", 0.33, 2.78, -2.76]], "-1": [["Ca", -1.48, -1.44, -1.49], ["Ca", -1.49, 1.44, 1.47], ["Ca", 1.49, -1.43, 1.49], ["Ca", 1.5, 1.44, -1.5], ["F", 0.0, -2.81, -0.01], ["F", 0.0, 2.82, 0.0], ["F", 0.02, 0.0, 2.98], ["F", -2.98, 0.01, 0.01], ["F", 2.99, 0.0, -0.02], ["F", 0.02, 0.02, -2.99], ["F", 0.03, -2.75, 2.72], ["F", -0.02, -2.74, -2.74], ["F", -2.75, -2.73, -0.03], ["F", -2.73, 2.76, 0.01], ["F", -0.02, 2.74, 2.75], ["F", 2.73, 2.76, -0.03]], "-2": [["Ca", 2.04, 0.93, -1.16], ["Ca", -1.11, 1.05, 2.07], ["Ca", -1.29, -2.06, -0.87], ["Ca", 1.51, -1.73, 1.66], ["F", -3.01, -0.98, 0.05], ["F", 3.2, -0.48, 0.38], ["F", 0.27, -0.45, 3.29], ["F", 0.22, -3.3, 0.44], ["F", 0.39, 2.55, -2.14], ["F", 1.2, 0.37, -3.16], ["F", -2.32, -0.59, -2.44], ["F", -2.7, 2.04, 0.55], ["F", -0.56, 3.1, 1.37], ["Ca", -1.13, 3.41, -0.74], ["Ca", -0.93, 0.88, -3.52], ["F", 2.95, 2.32, 0.41]]}}}, "notes": {"on all the methods": ["Charges from +6 to −2 were calculated, in a supercell of 60 atoms whose images lie 10.2 Å apart. There, at one mean-value k-point, away from Γ, VASP relaxed 152 defect structures with PBEsol, and then, with r²SCAN, the best at each charge that the defect held. A relaxation stops, often at its first step in the second functional, once it is predicted to gain under 4 meV more in the first or 8 meV in the second (16 after its first step), and that gain is counted. One that runs out of steps may have up to 50 meV left. The size correction (after Kumagai and Oba) uses a static permittivity of 7.2. Of the structures in PBEsol, 88 began from random distortions, at charges of +6, +4, +3, +2, +1, 0, −1 and −2, and two of these came to no usable end. Where PBEsol left other forms near the best there, the lowest few were relaxed in r²SCAN too. Last, 25 in PBEsol began from the best structure of a nearby charge, which led to a lower state at a charge of +2 and +1. That stage, with its finds carried to nearby charges, lowered the first supercell's own state by 0.22 eV at +6, 0.49 eV at +2, 0.09 eV at +1 and 0.46 eV at −2. Since the first supercell's size can decide between close structures, three more of them, at charges of +6, 0 and −2, were relaxed in r²SCAN in a larger one too. No clearly lower state came of that.", "At a charge of +1 and +2 it has moved so far that it is really an interstitial beside a vacancy.", "Only the nearest neighbours are listed, so longer bonds may be left out.", "Every value leaves out spin–orbit coupling, which in r²SCAN hardly changes the host's gap.", "The host was relaxed with its symmetry kept. On a coarser k-mesh that both codes took, VASP's gap with the supercell's PAW files differs from our DFT code's in HSE06 by −0.006 eV (−0.1%), and in DD-RSH-CAM by −0.030 eV (−0.2%).", "DD-RSH-CAM's share of exact exchange comes from the electronic permittivity in r²SCAN, and wasn't made self-consistent. Fitted to the screening in the random-phase approximation on r²SCAN's bands, its inverse range is 1.51 Å⁻¹.", "The search can still miss a lower structure. In 91 settled defects of a random sample, twelve further random starting structures at each charge that they held lowered the least energy at some Fermi level by over 0.1 eV in 11, in r²SCAN's first supercell. The median of those falls was 0.4 eV (17% of the gap), and the largest 1.9 eV. Counting unstable charges too, 27 of 424 states fell by over 0.1 eV. This record's values include no such further random structures.", "At a charge of +6, +2, +1 and −2, the search's last stage replaced its earlier state, for a gain of under 0.5 eV. That earlier state could still be the lower in a larger supercell or a hybrid.", "To scale any error here, 0.1 eV is 1.1% of this crystal's gap in HSE06. The tests and other runs of ours that the methods' notes cite mostly used earlier builds of the programs."], "on r²SCAN": ["Aligned by the mean electrostatic potential, HSE06's valence-band top lies 1.04 eV below r²SCAN's, and its conduction-band bottom 0.37 eV above r²SCAN's, whose gap is 8.04 eV with the supercell's settings. Unless it is said below, a deep level stays put while those edges move, so its depth changes by that edge's shift.", "With r²SCAN, VASP also relaxed the states that are stable or nearly so in a larger supercell, of 117 atoms whose images lie 12.8 Å apart, and corrected them likewise. That changed their energies by +0.51 eV at +6, +0.33 eV at +5, +0.16 eV at +4, +0.36 eV at +3, +0.12 eV at +2, 0.00 eV at +1, −0.07 eV at 0, +0.01 eV at −1 and +0.13 eV at −2. The results include those changes, while the structures and the relaxation that follows a capture are the first cell's. Any other charge takes the change of the nearest one that was repeated. Counting from the valence-band top, the first cell alone gave (+6/+4) at 1.70 eV; (+4/+2) at 3.56 eV; (+2/+1) at 4.79 eV; (+1/0) at 5.45 eV; (0/−1) at 5.75 eV; (−1/−2) at 7.07 eV. A still larger cell might move (+6/+4), (+2/+1) and (−1/−2) by up to as much again, either way.", "The level (+6/+4) takes more than one electron at once (negative U), and there the charge +5 lies 0.87 eV higher. The level (+4/+2) takes more than one electron at once (negative U), and there the charge +3 lies 0.39 eV higher.", "At a charge of −2, it has 4 Ca at 2.52 to 2.83 Å, where F had 4 Ca at 2.35 Å and 6 F at 2.72 Å (of which 6 F are now 3.16 to 3.43 Å away), and lies 0.7 Å off the site, and 2 F atoms have moved 1.5 Å away from the defect's site. At a charge of −1, with one unpaired electron and 70% of the atoms' spin on one P, it has 4 Ca at 2.55 Å and 6 F at 2.81 to 2.99 Å, where F had 4 Ca at 2.35 Å and 6 F at 2.72 Å. At a charge of 0, it has 2 F at 1.92 to 2.84 Å and 2 Ca at 2.54 Å, where F had 4 Ca at 2.35 Å and 6 F at 2.72 Å (of which 2 Ca are now 2.70 Å away and 4 F are now 2.94 to 3.00 Å away), and lies 0.4 Å off the site. At a charge of +1, with one unpaired electron and 62% of the atoms' spin on one P, it has 3 F at 1.78 to 2.67 Å, where F had 4 Ca at 2.35 Å and 6 F at 2.72 Å (of which 4 Ca are now 2.66 to 4.71 Å away and 4 F are now 3.07 to 4.89 Å away), and lies 2.5 Å off the site, and one F atom has moved 2.7 Å towards the defect's site. At a charge of +2, it has 4 F at 1.75 to 2.73 Å, where F had 4 Ca at 2.35 Å and 6 F at 2.72 Å (of which 4 Ca are now 2.99 to 5.06 Å away and 5 F are now 2.99 to 5.13 Å away), and lies 2.9 Å off the site, and one F atom has moved 2.5 Å towards the defect's site.", "At a charge of +2 the defect can capture an electron from the conduction-band bottom, which frees 4.78 eV. The atoms then move, by 6.0 amu^½ Å in mass-weighted distance, and give 2.96 eV to phonons, so the emission peaks at 1.82 eV. Of that relaxation, 0.52 eV is the correction for the cell's size, mostly for the ions' polarisation beyond it. The motion and its forces are only those within the cell. By the forces that set off that motion, the phonons' mean energy is 45 meV, and so the Huang–Rhys factor is 66. That makes the band 0.86 eV wide at half its height in the cold, and 1.02 eV at 300 K. The two states' parabolas cross 0.28 eV up, which is the classical barrier to capture without light. Any error in HSE06's gap passes into these energies. Stiff modes rule the phonons' mean energy, so the Huang–Rhys factor is a lower bound. In our tests of an earlier version of this method in GaN, emission peaks were 0.15 to 0.9 eV too low, or 4 to 26% of its gap.", "At a charge of +6 the correction for the cell's size is 10.3 eV. It takes the charge as a point, and hasn't been tested here at so high a charge, so what rests on that state is less sure than usual.", "F₂ is taken as no richer than at 1000 K and 1 bar, and all else is at 0 K. With the Fermi level less than 2.82 eV above the valence-band top, or less than 0.01 eV below the conduction-band bottom, its energy is below zero, so it would form until it had pushed the Fermi level back.", "The size correction reaches 10.3 eV in the first supercell, so the energy at a charge of +6, +5, +4 and +3 is less sure. By this method, the last hole at a charge of +6 is bound hardly more deeply, if at all, than one that traps itself in the perfect crystal, which gains 1.76 eV with its self-interaction avoided. So it may belong or pass to the host, and that charge may not be stable. Its structure at a charge of +6 and +4 isn't described here, and may differ by bonds that are broken or made. HSE06 often makes so wide a gap too narrow, by a few tenths of an eV or, in the widest, by over 2 eV, so levels may lie further from one edge or both than is given, and one just inside the true gap may be missed. The edges' error also passes into the formation energies of charged states, and of those with a shallow or localised carrier.", "The chemical potentials rest on energies at 0 K in r²SCAN, by our DFT code, of the elements, the host and any competing phases, each relaxed within its symmetry and searched for lower magnetic states in small cells. Those phases were picked from lists of known and predicted crystals by earlier calculations and learned potentials' estimates, so one may have been missed. Unmeasured cells that seem to be only the host with a little of the guest weren't counted."], "on HSE06": ["Our DFT code then relaxed the perfect cell and nine of the defect's structures in HSE06, on the same lattice. The perfect cell's atoms hardly moved. The valence-band top is the perfect cell's highest level, moved by HSE06's step from its k-point to the true top, and the gap of 9.4 eV is HSE06's by our DFT code.", "At each structure's end our DFT code searched for a lower electronic state, with the net spin free. The atoms were held in that search, so it can miss a state that is lower only once they have moved. For the states that count it found none more than 0.03 eV lower.", "With r²SCAN, VASP also relaxed the states that are stable or nearly so in a larger supercell, of 117 atoms whose images lie 12.8 Å apart, and corrected them likewise. That changed their energies by +0.51 eV at +6, +0.33 eV at +5, +0.16 eV at +4, +0.36 eV at +3, +0.12 eV at +2, 0.00 eV at +1, −0.07 eV at 0, +0.01 eV at −1 and +0.13 eV at −2. HSE06 wasn't run in that cell, and its energies at those charges are given the same changes. A still larger cell might move a level by up to as much again, either way. Any other charge takes the change of the nearest one that was repeated.", "As the Fermi level rises through the gap, the defect's charge goes from +6 to +4, then +2, then +1, then 0, then −1, then −2. (+6/+4) lies 1.90 eV above the valence-band top and 7.54 eV below the conduction-band bottom. It takes more than one electron at once (negative U), and there the charge +5 lies 1.05 eV higher. (+4/+2) lies 3.79 eV above the valence-band top and 5.66 eV below the conduction-band bottom. It takes more than one electron at once (negative U), and there the charge +3 lies 0.47 eV higher. (+2/+1) lies 4.95 eV above the valence-band top and 4.49 eV below the conduction-band bottom. (+1/0) lies 5.30 eV above the valence-band top and 4.14 eV below the conduction-band bottom. (0/−1) lies 6.03 eV above the valence-band top and 3.41 eV below the conduction-band bottom. (−1/−2) lies 7.22 eV above the valence-band top and 2.22 eV below the conduction-band bottom.", "Counting from the valence-band top, the study from r²SCAN's energies, in the same gap, has (+6/+4) at 1.53 eV; (+4/+2) at 3.54 eV; (+2/+1) at 4.67 eV; (+1/0) at 5.38 eV; (0/−1) at 5.83 eV; (−1/−2) at 7.18 eV.", "At a charge of −2, it has 4 Ca at 2.52 to 2.83 Å, where F had 4 Ca at 2.35 Å and 6 F at 2.72 Å (of which 6 F are now 3.17 to 3.41 Å away), and lies 0.7 Å off the site, and 2 F atoms have moved 1.5 Å away from the defect's site. At a charge of −1, with one unpaired electron and 65% of the atoms' spin on one P, it has 4 Ca at 2.55 Å and 6 F at 2.82 to 3.01 Å, where F had 4 Ca at 2.35 Å and 6 F at 2.72 Å. At a charge of 0, it has 2 F at 1.89 to 2.89 Å and 1 Ca at 2.55 Å, where F had 4 Ca at 2.35 Å and 6 F at 2.72 Å (of which 3 Ca are now 2.56 to 2.71 Å away and 4 F are now 2.95 to 3.01 Å away), and lies 0.4 Å off the site. At a charge of +1, with one unpaired electron and 62% of the atoms' spin on one P, it has 3 F at 1.76 to 2.67 Å, where F had 4 Ca at 2.35 Å and 6 F at 2.72 Å (of which 4 Ca are now 2.66 to 4.71 Å away and 4 F are now 3.09 to 4.88 Å away), and lies 2.5 Å off the site, and one F atom has moved 2.7 Å towards the defect's site. At a charge of +2, it has 4 F at 1.73 to 2.78 Å, where F had 4 Ca at 2.35 Å and 6 F at 2.72 Å (of which 4 Ca are now 3.01 to 5.08 Å away and 5 F are now 3.02 to 5.16 Å away), and lies 2.9 Å off the site, and one F atom has moved 2.5 Å towards the defect's site.", "The defect's own relaxation in HSE06 gained 0.03 eV at +6, 0.05 eV at +5, 0.02 eV at +4, 0.04 eV at +3, 0.03 eV at +2, 0.02 eV at +1, 0.03 eV at 0, 0.02 eV at −1 and 0.04 eV at −2.", "At a charge of +1 the defect can capture a hole from the valence-band top, which frees 4.95 eV. The atoms then move, by 6.3 amu^½ Å in mass-weighted distance, and give 2.81 eV to phonons, so the emission peaks at 2.14 eV. Of that relaxation, 0.71 eV is the correction for the cell's size, mostly for the ions' polarisation beyond it. The motion and its forces are only those within the cell. By the forces that set off that motion, the phonons' mean energy is 34 meV, and so the Huang–Rhys factor is 83. That makes the band 0.73 eV wide at half its height in the cold, and 0.96 eV at 300 K. The two states' parabolas cross 0.41 eV up, which is the classical barrier to capture without light. Any error in HSE06's gap passes into these energies. Stiff modes rule the phonons' mean energy, so the Huang–Rhys factor is a lower bound. This hybrid's light, as it's calculated here, wasn't checked against measurement.", "At a charge of +6 the correction for the cell's size is 8.9 eV. It takes the charge as a point, and hasn't been tested here at so high a charge, so what rests on that state is less sure than usual.", "In the study in r²SCAN, the last hole at a charge of +6 is bound hardly more deeply, if at all, than one that traps itself in the perfect crystal, which gains 1.76 eV with its self-interaction avoided. So it may belong or pass to the host, and that charge may not be stable. HSE06 often makes so wide a gap too narrow, by a few tenths of an eV or, in the widest, by over 2 eV, so levels may lie further from one edge or both than is given, and one just inside the true gap may be missed."], "on DD-RSH-CAM": ["Our DFT code then relaxed the perfect cell and nine of the defect's structures in DD-RSH-CAM, on the same lattice. The perfect cell's atoms hardly moved. The valence-band top is the perfect cell's highest level, moved by DD-RSH-CAM's step from its k-point to the true top, and the gap of 13.3 eV is DD-RSH-CAM's by our DFT code. DD-RSH-CAM's share of exact exchange falls from 100% at short range to 46% at long range, which is the inverse of the crystal's electronic permittivity, and is half way between at 0.3 Å.", "At each structure's end our DFT code searched for a lower electronic state, with the net spin free. The atoms were held in that search, so it can miss a state that is lower only once they have moved. For the states that count it found none more than 0.03 eV lower.", "With r²SCAN, VASP also relaxed the states that are stable or nearly so in a larger supercell, of 117 atoms whose images lie 12.8 Å apart, and corrected them likewise. That changed their energies by +0.51 eV at +6, +0.33 eV at +5, +0.16 eV at +4, +0.36 eV at +3, +0.12 eV at +2, 0.00 eV at +1, −0.07 eV at 0, +0.01 eV at −1 and +0.13 eV at −2. DD-RSH-CAM wasn't run in that cell, and its energies at those charges are given the same changes. A still larger cell might move a level by up to as much again, either way. Any other charge takes the change of the nearest one that was repeated.", "As the Fermi level rises through the gap, the defect's charge goes from +6 to +4, then +2, then +1, then 0, then −1, then −2. (+6/+4) lies 5.16 eV above the valence-band top and 8.18 eV below the conduction-band bottom. It takes more than one electron at once (negative U), and there the charge +5 lies 1.00 eV higher. (+4/+2) lies 6.64 eV above the valence-band top and 6.70 eV below the conduction-band bottom. It takes more than one electron at once (negative U), and there the charge +3 lies 0.55 eV higher. (+2/+1) lies 7.77 eV above the valence-band top and 5.57 eV below the conduction-band bottom. (+1/0) lies 8.15 eV above the valence-band top and 5.20 eV below the conduction-band bottom. (0/−1) lies 8.70 eV above the valence-band top and 4.65 eV below the conduction-band bottom. (−1/−2) lies 9.97 eV above the valence-band top and 3.38 eV below the conduction-band bottom.", "Counting from the valence-band top, the study from r²SCAN's energies, in HSE06's gap of 9.4 eV, has (+6/+4) at 1.53 eV; (+4/+2) at 3.54 eV; (+2/+1) at 4.67 eV; (+1/0) at 5.38 eV; (0/−1) at 5.83 eV; (−1/−2) at 7.18 eV. That puts (+6/+4) 7.91 eV, (+4/+2) 5.90 eV, (+2/+1) 4.78 eV, (+1/0) 4.07 eV, (0/−1) 3.62 eV and (−1/−2) 2.26 eV below HSE06's conduction-band bottom.", "At a charge of −2, it has 4 Ca at 2.54 to 2.85 Å, where F had 4 Ca at 2.35 Å and 6 F at 2.72 Å (of which 6 F are now 3.25 to 3.38 Å away), and lies 0.7 Å off the site, and 2 F atoms have moved 1.4 to 1.5 Å away from the defect's site. At a charge of −1, with one unpaired electron and 66% of the atoms' spin on one P, it has 4 Ca at 2.58 Å and 6 F at 2.85 to 3.05 Å, where F had 4 Ca at 2.35 Å and 6 F at 2.72 Å. At a charge of 0, it has 1 F at 1.84 Å, where F had 4 Ca at 2.35 Å and 6 F at 2.72 Å (of which 4 Ca are now 2.56 to 2.74 Å away and 5 F are now 2.95 to 3.05 Å away), and lies 0.4 Å off the site. At a charge of +1, with one unpaired electron and 64% of the atoms' spin on one P, it has 3 F at 1.71 to 2.67 Å, where F had 4 Ca at 2.35 Å and 6 F at 2.72 Å (of which 4 Ca are now 2.67 to 4.75 Å away and 4 F are now 3.14 to 4.92 Å away), and lies 2.5 Å off the site, and one F atom has moved 2.7 Å towards the defect's site. At a charge of +2, it has 4 F at 1.68 to 2.82 Å, where F had 4 Ca at 2.35 Å and 6 F at 2.72 Å (of which 4 Ca are now 3.02 to 5.11 Å away and 5 F are now 3.04 to 5.19 Å away), and lies 2.9 Å off the site, and one F atom has moved 2.5 Å towards the defect's site.", "The defect's own relaxation in DD-RSH-CAM gained 0.30 eV at +6, 0.77 eV at +5, 0.21 eV at +4, 0.18 eV at +3, 0.12 eV at +2, 0.07 eV at +1, 0.07 eV at 0, 0.07 eV at −1 and 0.09 eV at −2.", "At a charge of +1 the defect can capture a hole from the valence-band top, which frees 7.77 eV. The atoms then move, by 6.7 amu^½ Å in mass-weighted distance, and give 3.26 eV to phonons, so the emission peaks at 4.52 eV. Of that relaxation, 0.76 eV is the correction for the cell's size, mostly for the ions' polarisation beyond it. The motion and its forces are only those within the cell. By the forces that set off that motion, the phonons' mean energy is 34 meV, and so the Huang–Rhys factor is 96. That makes the band 0.78 eV wide at half its height in the cold, and 1.03 eV at 300 K. The two states' parabolas cross 1.6 eV up, which is the classical barrier to capture without light. Any error in DD-RSH-CAM's gap passes into these energies. Stiff modes rule the phonons' mean energy, so the Huang–Rhys factor is a lower bound. This hybrid's light, as it's calculated here, wasn't checked against measurement.", "At a charge of +6 the correction for the cell's size is 9.1 eV. It takes the charge as a point, and hasn't been tested here at so high a charge, so what rests on that state is less sure than usual.", "In the study in r²SCAN, the last hole at a charge of +6 is bound hardly more deeply, if at all, than one that traps itself in the perfect crystal, which gains 1.76 eV with its self-interaction avoided. So it may belong or pass to the host, and that charge may not be stable. In our tests on seven alkali halides, DD-RSH-CAM's gap was within 0.45 eV of the measured one in five, and 0.8 and 1.3 eV too wide in the two fluorides. So this gap may be too wide, and levels may lie nearer one edge or both than is given."]}, "run_times": ["HSE06 single point, with a search for lower states, in our DFT code, 2 runs (60 atoms): 194 to 257 s each on 8 vCPUs (AMD EPYC, Intel Xeon).", "HSE06 relaxation, with a search for lower states, in our DFT code, 10 runs (60 atoms): 82 to 1,555 s each on 8 vCPUs (AMD EPYC, Intel Xeon).", "HSE06 band edges of the host in our DFT code (3 atoms): 7 s on 16 vCPUs (AMD EPYC).", "DD-RSH-CAM single point, with a search for lower states, in our DFT code, 2 runs (60 atoms): 270 to 348 s each on 8 vCPUs (AMD EPYC, Intel Xeon).", "DD-RSH-CAM relaxation, with a search for lower states, in our DFT code, 11 runs (60 atoms): 139 to 2,901 s each on 8 vCPUs (AMD EPYC, Intel Xeon).", "DD-RSH-CAM band edges of the host in our DFT code (3 atoms): 8 s on 16 vCPUs (AMD EPYC).", "HSE06 single point of a reference in our DFT code, 2 runs (2 to 4 atoms): 5 to 20 s each on 8 vCPUs (AMD EPYC).", "r²SCAN single point, with a search for lower states, in our DFT code, 8 runs (60 atoms): 28 to 128 s each on 8 vCPUs (AMD EPYC, Intel Xeon).", "r²SCAN single point of a reference in our DFT code, 2 runs (2 to 4 atoms): 5 to 7 s each on 8 vCPUs (AMD EPYC, Intel Xeon).", "G₀W₀ of the host in our DFT code (3 atoms): 6 s on 16 vCPUs (AMD EPYC).", "G₀W₀ of a doped supercell in our DFT code, 5 runs (60 atoms): 72 to 336 s each on 16 vCPUs (AMD EPYC, Intel Xeon)."]}